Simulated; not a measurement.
{"material": "Os", "structure_type": "hcp", "space_group": "P6_3/mmc (194)", "method": "Plane-wave PAW DFT, on a perfect, fully ordered crystal. r²SCAN, PBEsol and RPBE each relaxed it at 0 K within its space group, and searched its primitive cell for a lower electronic or magnetic state. Each keeps its own lattice. The main method is r²SCAN, whose lattice and moments any further method takes, with no such search. Spin–orbit coupling is left out unless it's named. Each film or square line is a flawless single crystal at 295 K, with the bulk's bands, and with walls that are assumed to scatter every electron diffusely. Grain boundaries, liners, surface states and confinement are left out, so the narrowest widths only show that model's limit. It's solved in the relaxation-time approximation, in which each state takes the transport time of the nearest patch of the Fermi surface in the bulk's full Boltzmann solution for scattering by phonons. A mean is over 192 evenly spread orientations, as for long grains in series.", "lab_check": "This model passed its lab check on elemental metals' films. With diffuse faces the main method differed from 16 measured rises in resistivity of thin single-crystal films, of 6 elemental metals and nearly all from one laboratory, by 39% on average (12 too low), where our limit for passing is 50%, and gave about half of the one magnet's. It differed from 12 less certain values by a factor of 1.5 on average. An earlier study of this model missed a stricter limit on more films. Lines are unchecked. No compound has a firm check.", "conventional_cell_by_method": {"r²SCAN": {"a_A": 2.738, "c_A": 4.3175}, "PBEsol": {"a_A": 2.7287, "c_A": 4.3083}, "RPBE": {"a_A": 2.7639, "c_A": 4.3605}}, "primitive_cell_in_r²SCAN": {"vectors_A": [[2.738, 0.0, 0.0], [-1.369, 2.3712, 0.0], [0.0, 0.0, 4.3175]], "fractional_sites": [["Os", 0.3333, 0.6667, 0.75], ["Os", 0.6667, 0.3333, 0.25]]}, "largest_difference_from_a_fuller_solution_on_the_Cartesian_axes_at_5_to_20_nm_percent": {"r²SCAN": 1.5, "PBEsol": 1.5, "RPBE": 1.5, "r²SCAN with spin–orbit coupling": 1.2}, "widths_nm": [2, 3, 4, 5, 7, 10, 15, 20, 30, 50], "mean_resistivity_uohm_cm": {"r²SCAN": {"bulk": 7.47, "film": [21.1, 16.9, 14.6, 13.2, 11.6, 10.3, 9.33, 8.83, 8.35, 7.98], "line": [36.8, 27.0, 22.1, 19.1, 15.7, 13.1, 11.2, 10.2, 9.21, 8.48]}, "PBEsol": {"bulk": 6.95, "film": [20.2, 16.1, 14.0, 12.6, 11.0, 9.78, 8.79, 8.3, 7.82, 7.45], "line": [35.8, 26.2, 21.4, 18.4, 15.1, 12.6, 10.6, 9.62, 8.67, 7.95]}, "RPBE": {"bulk": 8.03, "film": [21.9, 17.6, 15.3, 13.9, 12.2, 10.9, 9.91, 9.4, 8.91, 8.54], "line": [37.7, 27.9, 22.9, 19.8, 16.4, 13.8, 11.7, 10.8, 9.79, 9.05]}, "r²SCAN with spin–orbit coupling": {"bulk": 8.44, "film": [22.8, 18.3, 15.9, 14.5, 12.7, 11.4, 10.4, 9.83, 9.33, 8.96], "line": [39.1, 28.9, 23.7, 20.6, 17.0, 14.3, 12.2, 11.2, 10.2, 9.47]}}, "least_and_most_of_the_orientations_tried_in_r²SCAN_uohm_cm": {"film": {"5 nm": [8.06, 16.1], "10 nm": [6.95, 12.1], "20 nm": [6.33, 10.1]}, "line": {"5 nm": [10.2, 21.6], "10 nm": [8.07, 14.5], "20 nm": [6.91, 11.2]}}, "by_top_face_in_r²SCAN_uohm_cm": {"(0001), with the current along [11-20]": {"film": {"5 nm": 12.2, "10 nm": 10.4, "20 nm": 9.42}, "line": {"5 nm": 17.2, "10 nm": 13.0, "20 nm": 10.7}}, "(0001), with the current at right angles to [11-20]": {"film": {"5 nm": 12.2, "10 nm": 10.4, "20 nm": 9.42}, "line": {"5 nm": 20.7, "10 nm": 14.3, "20 nm": 11.2}}, "(10-10), with the current along [-12-10]": {"film": {"5 nm": 12.9, "10 nm": 10.9, "20 nm": 9.66}, "line": {"5 nm": 17.2, "10 nm": 13.0, "20 nm": 10.7}}, "(10-10), with the current at right angles to [-12-10]": {"film": {"5 nm": 8.06, "10 nm": 6.95, "20 nm": 6.33}, "line": {"5 nm": 10.2, "10 nm": 8.07, "20 nm": 6.91}}, "(11-20), with the current along [0001]": {"film": {"5 nm": 8.16, "10 nm": 6.98, "20 nm": 6.35}, "line": {"5 nm": 10.2, "10 nm": 8.07, "20 nm": 6.91}}, "(11-20), with the current at right angles to [0001]": {"film": {"5 nm": 16.1, "10 nm": 12.1, "20 nm": 10.1}, "line": {"5 nm": 20.7, "10 nm": 14.3, "20 nm": 11.2}}, "(10-11), with the current along [-12-10]": {"film": {"5 nm": 13.6, "10 nm": 11.1, "20 nm": 9.72}, "line": {"5 nm": 17.5, "10 nm": 13.2, "20 nm": 10.8}}, "(10-11), with the current at right angles to [-12-10]": {"film": {"5 nm": 12.3, "10 nm": 9.22, "20 nm": 7.68}, "line": {"5 nm": 15.7, "10 nm": 10.9, "20 nm": 8.5}}}, "mean_resistivity_of_a_10_nm_line": {"range_across_methods_as_percent_of_their_mean": 13.0, "over_copper's_in_the_same_functional": {"r²SCAN": 1.62, "PBEsol": 1.56, "RPBE": 1.59, "r²SCAN with spin–orbit coupling": 1.76}}, "mean_resistivity_of_a_5_nm_line": {"range_across_methods_as_percent_of_their_mean": 11.0, "over_copper's_in_the_same_functional": {"r²SCAN": 1.32, "PBEsol": 1.29, "RPBE": 1.29, "r²SCAN with spin–orbit coupling": 1.42}}, "run_times": ["r²SCAN relaxation of the crystal, with a search for lower electronic states, in the DFT code (2 atoms): 29 s on 16 vCPUs (AMD EPYC).", "PBEsol relaxation of the crystal, with a search for lower electronic states, in the DFT code (2 atoms): 20 s on 32 vCPUs (AMD EPYC).", "RPBE relaxation of the crystal, with a search for lower electronic states, in the DFT code (2 atoms): 26 s on 32 vCPUs (AMD EPYC).", "r²SCAN phonons and phonon-limited resistivity, in the DFT code (2 atoms): 278 s on 32 vCPUs (AMD EPYC).", "PBEsol phonons and phonon-limited resistivity, in the DFT code (2 atoms): 185 s on 32 vCPUs (AMD EPYC).", "RPBE phonons and phonon-limited resistivity, in the DFT code (2 atoms): 188 s on 32 vCPUs (Intel Xeon).", "r²SCAN with spin–orbit coupling phonons and phonon-limited resistivity, in the DFT code (2 atoms): 815 s on 32 vCPUs (AMD EPYC)."]}